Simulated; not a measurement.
{"formula": "Ni3Sn(PO4)4", "space_group": "Pm", "property": "magnetic ground state among collinear orders", "method": {"name": "r²SCAN", "program": "dft", "known_error": "On insulators without a U in our tests, it told rightly whether a magnet has a net moment or is an antiferromagnet in 124 of 135, missed measured ordered moments by 0.4 μB on average, and gave an order to 9 of 22 that really have none. Its competing phases and elements may have used any of our builds. Put on one zero, their energies agreed within 0.13 meV per atom in nine of ten, but about one magnetic run in fifty ended in another state."}, "notes": ["The moments are spins alone, and a site's is that within a sphere whose radius is about 0.4 of its atom's shortest bond.", "A label such as Ni1 counts that element's sites, in the structure's order.", "The values with spin–orbit coupling rest on a further run, with no atom moved and the spins started along c. All the others leave it out."], "caution": "Some of these results are doubtful; see the notes after them.", "values": {"magnetic_order": "antiferromagnetic", "kind_of_order_is_decided_in_this_method": true, "net_moment_μB_per_formula_unit": 0.0, "site_moments_μB": {"Ni1": [1.02, -1.02], "Ni2": [1.67, -1.67], "Ni3": [1.02, -1.02], "O2": [0.08, -0.08], "O3": [0.08, -0.08], "O8": [0.04, -0.04], "O9": [0.03, -0.03], "O10": [0.05, -0.05], "O11": [0.03, -0.03]}, "with_spin_orbit": {"sizes_of_spin_moments_μB": {"Ni": {"from": 1.02, "to": 1.67}}}, "without_it_on_the_same_k_points": {"sizes_of_spin_moments_μB": {"Ni": {"from": 1.02, "to": 1.67}}}, "list_of_orders": [{"order": "parallel spins", "energy_meV_per_magnetic_atom": 0}, {"order": "spins opposed in none of the Ni1–Ni3 pairs at 3.72 Å, none at 3.76 Å, none of the Ni1–Ni1 pairs at 4.74 Å, none of the Ni1–Ni2 pairs at 5.11 Å and all at 5.14 Å", "energy_meV_per_magnetic_atom": 0.8}, {"order": "spins opposed in half of the Ni1–Ni3 pairs at 3.72 Å, half at 3.76 Å, all of the Ni1–Ni1 pairs at 4.74 Å, none of the Ni1–Ni2 pairs at 5.11 Å and none at 5.14 Å", "energy_meV_per_magnetic_atom": 4.0}, {"order": "the ground state's order (spins opposed in half of the Ni1–Ni3 pairs at 3.72 Å, half at 3.76 Å, all of the Ni1–Ni1 pairs at 4.74 Å, all of the Ni1–Ni2 pairs at 5.11 Å and none at 5.14 Å)", "energy_meV_per_magnetic_atom": 4.4}, {"order": "spins opposed in all of the Ni1–Ni3 pairs at 3.72 Å, none at 3.76 Å, all of the Ni1–Ni1 pairs at 4.74 Å, none of the Ni1–Ni2 pairs at 5.11 Å and none at 5.14 Å", "energy_meV_per_magnetic_atom": 5.1}]}, "structure": {"cell": {"a": 4.738, "b": 5.725, "c": 9.668, "beta": 90.48}, "sites": [["Ni", "1a", 0, 0, 0], ["Ni", "1a", 0.367, 0, 0.5003], ["Ni", "1b", 0.5069, 0.5, 0.9523], ["Sn", "1b", 0.8703, 0.5, 0.4492], ["P", "1a", 0.5422, 0, 0.8229], ["P", "1a", 0.8184, 0, 0.3069], ["P", "1b", 0.0516, 0.5, 0.1258], ["P", "1b", 0.311, 0.5, 0.6452], ["O", "1a", 0.1285, 0, 0.3371], ["O", "1a", 0.2215, 0, 0.8432], ["O", "1a", 0.5893, 0, 0.6687], ["O", "1a", 0.7543, 0, 0.1531], ["O", "1b", 0.1161, 0.5, 0.2822], ["O", "1b", 0.2611, 0.5, 0.7991], ["O", "1b", 0.6254, 0.5, 0.6162], ["O", "1b", 0.7304, 0.5, 0.1112], ["O", "2c", 0.1569, 0.2934, 0.568], ["O", "2c", 0.2015, 0.2888, 0.0577], ["O", "2c", 0.6614, 0.2086, 0.3819], ["O", "2c", 0.698, 0.2099, 0.8946]], "relaxed_in": "r²SCAN", "starting_structure": "a calculated one from the Alexandria database"}, "ground_state": {"method": "r²SCAN", "program": "dft", "energy_above_hull_meV_per_atom": 72}, "notes_on_the_results": {"notes": ["By their coarse meshes of k-points, the list's energies can be several meV off.", "In r²SCAN+U the crystal comes out ferromagnetic instead.", "Spins are opposed in half of the Ni1–Ni3 pairs at 3.72 Å and in half at 3.77 Å. The spins form alternating (1 1 −1) layers, 3.4 Å apart.", "This is the lowest state found from 25 collinear starts. The list's distances and energies, per Ni, are from rougher runs with fewer k-points, on the structure relaxed from parallel spins. With the two compared states relaxed and with the full k-points, this state lies 3.4 meV per Ni below parallel spins. The list leaves out further states, from +5.2 up. In the list, the states at 0 and +0.8 are metals.", "In its magnetic order, a distortion strains the crystal by up to 0.3% and shifts atoms by up to 0.07 Å, which is averaged out in the structure that is given. Before that averaging, Ni3 has 6 O at 1.86 to 2.22 Å; Ni1 has 6 O at 1.85 to 2.17 Å.", "Without a U, the gap in r²SCAN of a compound with moments on an open d shell can be several times too narrow."]}}